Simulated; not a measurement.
{"formula": "Pb2Se5", "space_group": "P1", "property": "surface energy and band edges", "of": {"face": "(1 1 0)", "terminations": ["half a plane of Se, with PbSe at 0.41 Å, Se at 0.80 Å and Se at 1.15 Å beneath it as cut", "half a plane of Se, with Se at 1.59 Å and Pb at 1.97 Å beneath it as cut"]}, "method": {"name": "r²SCAN+rVV10 on a slab", "program": "dft"}, "notes": ["The cut leaves half of one plane on each side, and a face that ends in a whole plane can have very different values.", "The slab's two sides differ, so its energy and stress are their means, and any pair of numbers is in the order of the terminations.", "The slab is bare and stoichiometric. A learned potential (PET-OMat) chose its cut and starting positions, from which r²SCAN+rVV10 relaxed it, with its middle held.", "The values leave out spin–orbit coupling.", "The remaining notes are on the crystal's structure and ground state.", "The ground state's two gaps alone don't show whether spin–orbit coupling has inverted the bands.", "Without spin–orbit coupling, the gap in r²SCAN+rVV10 of a compound of Pb, Bi or Po can be far wider than the real one, as it is in PbTe and Bi₂Te₃."], "caution": "Some of these results are doubtful; see the notes after them.", "structure": {"cell": {"a": 5.412, "b": 6.06, "c": 6.213, "alpha": 95.35, "beta": 94.67, "gamma": 106.42}, "sites": [["Pb", "1a", 0, 0, 0], ["Pb", "1a", 0.2205, 0.483, 0.4666], ["Se", "1a", -0.0156, -0.0627, 0.4948], ["Se", "1a", 0.1411, 0.5626, 0.99], ["Se", "1a", 0.5566, 0.5569, 0.8929], ["Se", "1a", 0.5732, 0.246, 0.2475], ["Se", "1a", 0.5778, 1.0054, 0.5402]], "relaxed_in": "r²SCAN+rVV10", "starting_structure": "a calculated one from the Alexandria database", "slab": {"atoms": 84, "thickness_A": 20.3, "surface_cell": {"a": 6.21, "b": 18.39, "gamma": 89.2}}}, "values": {"mean_surface_energy_J_per_m2": null, "ionisation_energy_eV": null, "electron_affinity_eV": null}, "ground_state": {"method": "r²SCAN+rVV10", "program": "dft", "energy_above_hull_meV_per_atom": 88, "magnetic_order": "none"}, "notes_on_the_results": {"notes": ["More than 3.5 Å below the face, neighbouring atoms move 0.8 Å against each other as the slab relaxes, so it may no longer be a piece of this crystal. So its figures are unreliable, and none is given as a value.", "The cut breaks 7.9 Pb–Se (3.03 to 3.28 Å) and 1.8 Se–Se (2.38 to 2.44 Å) bonds per nm², besides 2.6 Pb–Se (3.49 to 3.52 Å) contacts, for the two new faces together.", "The remaining notes are on the crystal's structure and ground state.", "The crystal's relaxation moved far from the starting structure."], "on_the_method": {"known_error": "None applies, since it gives no value."}}, "run_times": {"this_property": ["The learned potential PET-OMat, first guess at the structure, which DFT may not use (7 atoms): 11 s on 4 vCPUs (AMD EPYC).", "The learned potential PET-OMat, screening and relaxations of candidate slabs, 5 runs (at most 128 atoms): from 52 s (1 face) to 2.4 min (12 faces) on 16 vCPUs, summing to 6.3 min.", "r²SCAN+rVV10 single point, 30 runs: from 5 s (7 atoms, 180 k-points) to 5.5 min (84 atoms, 10 k-points, cell with vacuum) on 16 vCPUs, summing to 36 min.", "r²SCAN+rVV10 single point, 5 runs: from 11 s (7 atoms, 180 k-points) to 25 s (7 atoms, 990 k-points) on 16 vCPUs, summing to 86 s.", "r²SCAN+rVV10 single point (7 atoms, 1,080 k-points): 85 s on 4 vCPUs (AMD EPYC 9R45).", "r²SCAN+rVV10 relaxation in a fixed cell (28 atoms, 12 k-points, cell with vacuum, 9 steps): 81 s on 16 vCPUs (Intel Xeon).", "r²SCAN+rVV10 relaxation in a fixed cell, 5 runs (cell with vacuum): from 61 s (21 atoms, 16 k-points, 9 steps) to 5.4 min (84 atoms, 8 k-points, 12 steps) on 16 vCPUs, summing to 13 min.", "HSE06 single point with band energies (7 atoms, 80 k-points, bands at 8 k-points): 53 s on 16 vCPUs (Intel Xeon).", "HSE06 single point with band energies, 2 runs (7 atoms, 80 k-points): 31 s (bands at 14 k-points) and 38 s (bands at 15 k-points) on 16 vCPUs (AMD EPYC).", "r²SCAN+rVV10 single point with band energies, 2 runs (7 atoms, bands at 1 k-point): 18 s (80 k-points) and 23 s (112 k-points) on 4 vCPUs (Intel Xeon).", "r²SCAN+rVV10 single point with band energies (84 atoms, 10 k-points, bands at 11 k-points, cell with vacuum): 7.1 min on 16 vCPUs (Intel Xeon).", "HSE06 single point (21 atoms, 16 k-points, cell with vacuum): 3.2 min on 16 vCPUs (Intel Xeon).", "Together these used 19 vCPU-hours.", "These runs were for 10 cuts of its faces together."]}}